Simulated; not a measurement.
{"formula": "Ca2MnO4", "space_group": "I4_1/acd", "property": "orbital make-up of the electronic states", "method": {"name": "r²SCAN+U (U = 1.7 eV on Mn), with Löwdin's projections of the states", "program": "our DFT code", "known_error": "In our tests on eleven compounds of Cr to Ni, VASP's U, which acts on other orbitals than our DFT code's, gave the d states 1 to 9 points more of the valence edge, in one made the lowest empty state another band's, and moved the d states' centre up by up to 0.4 eV and the anion's p down by up to 0.6 in the five where those were compared, while another choice of orbitals often changes a share by 10 to 60% of itself."}, "notes": ["Our DFT code projects the states on free atoms' orbitals, made orthogonal by Löwdin's method, and our own script averages over energy, so counts and shares are approximate.", "A shell's centre is the mean energy of the middle 80% of its filled states, over all its element's atoms, and its marks are the means around their 10% and 90% points. Its count includes its share of the bonds, so a formally empty shell has one too.", "What a shell has below the lowest energy that is counted, as in the 2s bands of N, O and F, is left out, so its count can be short.", "Energies are from the valence-band top, and states are counted down to −12 eV. A shell may have gaps between its marks, so its centre is a mean and needn't be a level. Weight in a distant band can pull a mark far out, and the centre too.", "The U lowers the filled states of the shell that it acts on and raises the empty ones, so these figures depend on its size.", "The shares of the highest filled and the lowest empty state are means over any states that are degenerate with them. Those within 0.3 eV can differ, since a flatter band nearby can outweigh that state.", "The rest of the states lies in shells that aren't named, such as most elements' outer s, or in no orbital, as between the atoms. Most metals' empty p shells aren't projected on, so their neighbours' counts and shares take in part of that weight.", "The empty d shell of Ca is projected on for the shares, and not for the counts.", "The d shell of Ca is wide enough to take in part of the neighbours' states, so its weight in the filled states can be too high.", "The remaining notes are on the crystal's structure and ground state.", "In our tests on oxides, the gap in r²SCAN with a U missed measured ones by 0.5 eV on average, and was about as often too wide as too narrow.", "r²SCAN+U can choose the wrong magnetic order, or give one to a crystal that really has none."], "structure": {"origin_choice": 2, "cell": {"a": 5.169, "c": 24.134}, "sites": [["Ca", "16d", 0, 0.25, 0.0507], ["Mn", "8a", 0, 0.25, 0.375], ["O", "16d", 0, 0.25, 0.2945], ["O", "16f", 0.2053, 0.4553, 0.125]], "relaxed_in": "r²SCAN+U (U = 1.7 eV on Mn)", "starting_structure": "a calculated one from the Materials Project"}, "values": {"filled_shells": {"Mn 3d": {"electrons_per_atom": 4.8, "centre_eV": -3.8, "lower_mark_eV": -5.5, "upper_mark_eV": -0.8}, "O 2p": {"electrons_per_atom": 5.2, "centre_eV": -1.97, "lower_mark_eV": -4.7, "upper_mark_eV": -0.3}}, "shares_within_0.3_eV_of_the_valence_band_top_percent": {"O 2p": 89, "Mn 3d": 6, "Ca 3d": 3, "the rest": 2}, "shares_within_0.3_eV_of_the_conduction_band_bottom_percent": {"Mn 3d": 80, "O 2p": 10, "Ca 3d": 1, "the rest": 9}, "shares_of_the_highest_filled_state_percent": {"O 2p": 96, "Mn 3d": 2, "Ca 3d": 2, "the rest": 1}, "shares_of_the_lowest_empty_state_percent": {"Mn 3d": 85, "O 2p": 5, "Ca 3d": 1, "the rest": 9}}, "ground_state": {"method": "r²SCAN+U", "program": "our DFT code", "energy_above_hull_meV_per_atom": 0, "magnetic_order": "antiferromagnetic"}, "run_times": {"this_property": ["Our DFT code, r²SCAN+U single point with density of states, 2 runs (28 atoms, 5×5×5 k-mesh, 11×11×11 k-mesh for the density of states, spin-polarised): 2.2 to 2.3 min each on 16 vCPUs (Intel Xeon).", "Of these, the runs added for the analysis of the shells (methods run: r²SCAN+U) used 35 vCPU-minutes.", "Of these, the runs added for the analysis of the band edges (methods run: r²SCAN+U) used 37 vCPU-minutes.", "A calculation may also rest on runs that weren't added for it."]}}